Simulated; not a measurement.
{"formula": "LaRh2In", "space_group": "P6_3/mmc", "property": "orbital make-up of the electronic states", "method": {"name": "r²SCAN, with Löwdin's projections of the states", "program": "our DFT code", "known_error": "In our tests on 61 crystals, our DFT code and VASP agreed within 0.05 eV on a centre and 1 point on a share nine times in ten, but another choice of orbitals often changes a share by 10 to 60% of itself, and typically moves a centre by 0.1 eV, or by 0.3 for an early metal's d and 0.7 for a metal's p."}, "notes": ["Our DFT code projects the states on free atoms' orbitals, made orthogonal by Löwdin's method, and our own script averages over energy, so counts and shares are approximate.", "A shell's centre is the mean energy of the middle 80% of its filled states, over all its element's atoms, and its marks are the means around their 10% and 90% points. Its count includes its share of the bonds, so a formally empty shell has one too.", "Energies are from the Fermi level, and states are counted down to −12 eV, or −17 for La 5d, In 5s and In 5p. A shell may have gaps between its marks, so its centre is a mean and needn't be a level. Weight in a distant band can pull a mark far out, and the centre too.", "Densities of states are of both spins, and are converged to about 5%, except beside narrow peaks and in dips. Those at the Fermi level are averaged over about 0.1 eV, so beside a steep edge they take in its tail.", "The rest of the states lies in shells that aren't named, such as most elements' outer s, or in no orbital, as between the atoms. Most metals' empty p shells aren't projected on, so their neighbours' counts and shares take in part of that weight.", "The d shell of La is wide enough to take in part of the neighbours' states, so its weight in the filled states and at the Fermi level can be too high.", "The f shell of La is empty in the free atom, so its count is mixed in from other states, and its weight in the filled states and at the Fermi level depends much on the projection.", "These states are calculated without spin–orbit coupling, which would split In 5p."], "structure": {"cell": {"a": 4.541, "c": 9.315}, "sites": [["La", "2c", "1/3", "2/3", 0.25], ["Rh", "4f", "1/3", "2/3", 0.582], ["In", "2a", 0, 0, 0]], "relaxed_in": "r²SCAN", "starting_structure": "a calculated one from the Alexandria database"}, "values": {"filled_shells": {"La 5d": {"electrons_per_atom": 2.0, "centre_eV": -2.42, "lower_mark_eV": -5.3, "upper_mark_eV": -0.4}, "La 4f": {"electrons_per_atom": 0.2, "centre_eV": -1.63, "lower_mark_eV": -3.2, "upper_mark_eV": -0.5}, "Rh 4d": {"electrons_per_atom": 8.5, "centre_eV": -1.93, "lower_mark_eV": -3.3, "upper_mark_eV": -0.8}, "In 5s": {"electrons_per_atom": 1.2, "centre_eV": -6.02, "lower_mark_eV": -6.9, "upper_mark_eV": -1.8}, "In 5p": {"electrons_per_atom": 1.9, "centre_eV": -2.81, "lower_mark_eV": -6.2, "upper_mark_eV": -0.7}}, "states_at_the_fermi_level_per_eV_per_atom": 0.6, "mean_states_per_eV_per_atom_in_ranges_from_the_fermi_level": {"−1.5 to 0 eV": 1.32, "−0.3 to 0 eV": 0.75, "0 to 0.3 eV": 0.62, "0 to 1.5 eV": 0.57}, "shares_at_the_fermi_level_percent": {"Rh 4d": 40, "La 5d": 27, "In 5p": 14, "In 5s": 2, "La 4f": 1, "the rest": 15}, "states_at_the_fermi_level_per_eV_per_atom_of_its_element": {"La 5d": 0.65, "La 4f": 0.034, "Rh 4d": 0.49, "In 5s": 0.06, "In 5p": 0.34}}, "ground_state": {"method": "r²SCAN", "program": "our DFT code", "energy_above_hull_meV_per_atom": 89, "magnetic_order": "none"}, "notes_on_the_results": {"notes": ["Within 1.5 eV of the Fermi level the density of states, per eV and atom and averaged over about 0.1 eV, is highest (2.34) at −1.00 eV. It stays above half of that from −1.98 to −0.68 eV, which reaches beyond those 1.5 eV. Within 1.5 eV of the Fermi level it is lowest (0.40) at the upper end of that range."]}, "run_times": {"this_property": ["Our DFT code, r²SCAN single point with density of states (8 atoms, 324 k-points, 2,023-point k-mesh for the density of states): 1.7 min on 4 vCPUs (Intel Xeon)."]}}